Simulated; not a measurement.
{"formula": "Bi2Mg4O9", "space_group": "P-3c1", "property": "band gap", "method": {"name": "HSE06, without phonons or spin–orbit coupling, but for the values that name the coupling", "program": "dft", "known_error": "In our tests on 150 semiconductors to which it gave 1 to 4 eV, HSE06 missed the measured gap by 0.3 eV on average, and was up to about 1 eV too narrow in ionic ones."}, "notes": ["The change that spin–orbit coupling makes to the gap is from HSE06 made self-consistent with it."], "structure": {"cell": {"a": 5.287, "c": 14.23}, "sites": [["Bi", "4c", 0, 0, 0.1406], ["Mg", "4d", "1/3", "2/3", 0.0166], ["Mg", "4d", "1/3", "2/3", 0.3124], ["O", "6f", 0.2966, 0, 0.25], ["O", "12g", 0.0298, 0.3704, 0.9163]], "relaxed_in": "r²SCAN", "starting_structure": "a calculated one from the Alexandria database"}, "values": {"band_gap_eV": 2.85, "gap_type": "direct", "valence_top_at": "Γ", "conduction_bottom_at": "Γ", "least_direct_gap_eV": 2.85, "band_gap_with_spin_orbit_eV": 2.87, "least_direct_gap_with_spin_orbit_eV": 2.87}, "ground_state": {"method": "r²SCAN", "program": "dft", "energy_above_hull_meV_per_atom": 0, "band_gap_eV": 1.85, "band_gap_with_spin_orbit_eV": 1.89, "magnetic_order": "none"}, "run_times": {"this_property": ["HSE06 single point with band energies (30 atoms, 36 k-points, bands at 1 k-point): 44 s on 16 vCPUs (AMD EPYC).", "HSE06 single point (30 atoms, 36 k-points): 24 s on 16 vCPUs (Intel Xeon).", "HSE06+SOC single point (30 atoms, 36 k-points): 2.7 min on 32 vCPUs (Intel Xeon).", "Together these used 1.8 vCPU-hours."]}}